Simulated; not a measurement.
{"formula": "V3FePd12", "space_group": "P4/mmm", "property": "magnetocrystalline anisotropy and orbital moments", "method": {"name": "r²SCAN with spin–orbit coupling, in the projected form, by second variation, summed by tetrahedra", "program": "dft", "known_error": "On 20 ferromagnetic metals in our tests, given their measured structures and orders, it had the measured easy direction for 16 and the anisotropy constant within a factor of two for 10, but another order can reverse its sign. r²SCAN has no unique form for spins that can tilt. On 60 random magnets with small cells, in the DFT code but with smearing, older PAW data and coarser k-meshes, the spin–orbit part in its multicollinear form, which we trust less, differed from the projected form's by a median of 21%, and had the other sign for 6. In the projected form, second variation came within 10% of self-consistent runs for 56 of the 58 of those that had both."}, "notes": ["The anisotropy field is 2K/M, the magnetic hardness is √(K/μ₀M²), and the bound on the energy product is for a coercivity as large as that field.", "The anisotropy is for 0 K, and includes the dipolar energy. We haven't tested the orbital moments against measurements.", "The remaining notes are on the crystal's structure and ground state.", "r²SCAN puts the magnetic metals Cr, Fe and Co too low in energy beside many of their compounds, so one that has been made can seem unstable, most of all where that element is among its competing phases.", "r²SCAN can give a metal moments that are too large, or that the real one lacks, and can choose the wrong order."], "values": {"anisotropy_constant_MJ_per_m3": 0.43, "anisotropy_energy_meV_per_magnetic_atom": 0.16, "easy_axis": "c", "direction_is_clear_of_the_k_point_error": true, "anisotropy_field_T": 3.6, "magnetic_hardness_parameter": 2.45, "bound_on_the_energy_product_kJ_per_m3": 18, "spin_magnetisation_T": 0.3, "orbital_moments_μB": {"spins along c": {"V2": 0.011, "Fe": 0.062, "Pd1": 0.023, "Pd2": 0.029, "Pd3": 0.022, "Pd4": 0.001, "Pd5": 0.008}, "spins along a": {"V2": 0.008, "Fe": 0.058, "Pd1": 0.016, "Pd2": 0.029, "Pd3": 0.014, "Pd4": 0.002, "Pd5": 0.006}}}, "structure": {"cell": {"a": 3.856, "c": 15.629}, "sites": [["V", "1a", 0, 0, 0], ["V", "2g", 0, 0, 0.2536], ["Fe", "1b", 0, 0, 0.5], ["Pd", "1c", 0.5, 0.5, 0], ["Pd", "1d", 0.5, 0.5, 0.5], ["Pd", "2h", 0.5, 0.5, 0.2496], ["Pd", "4i", 0, 0.5, 0.1248], ["Pd", "4i", 0, 0.5, 0.3749]], "relaxed_in": "r²SCAN", "starting_structure": "a calculated one from the Alexandria database"}, "ground_state": {"method": "r²SCAN", "program": "dft", "energy_above_hull_meV_per_atom": 3, "magnetic_order": "ferrimagnetic"}, "notes_on_the_results": {"notes": ["In the calculated order, spins are parallel out to 3.86 Å, and opposed in all of the V1–V2 pairs at 3.96 Å and in none of the Fe–V2 pairs at 5.45 Å. An element's sites are numbered as they come in the structure. The real crystal's pattern can be another.", "Spin–orbit coupling is added to the collinear state by second variation. In r²SCAN the spin moments within atomic spheres are V1 −1.68, V2 1.64, Fe 3.63, Pd1 0.06, Pd2 0.25, Pd5 0.11 μB. The magnetic atoms are taken to be those of V1, V2 and Fe.", "The easy axis is c. Spins at right angles to it, along a, cost 0.157 meV per magnetic atom more, so K = 0.43 MJ/m³, to within about 0.04 from the k-points and how they are summed.", "In meV per magnetic atom, the energy along a less that along c is made of +0.197 from spin–orbit coupling in second variation with smearing, −0.012 from removing the smearing and −0.027 from the dipolar fields between the atoms (without a sample's shape). Half the change in each element's spin–orbit energy is V −0.029, Fe +0.020, Pd +0.228. That splits what two elements cause together equally between them, and would add up to the first part if second order were exact.", "Orbital moments are means over a site's atoms, projected on orthogonalised (Löwdin) atomic orbitals, in second variation, and positive where parallel to the atom's spin.", "The dipolar part is summed over the spin density of the run without spin–orbit coupling. It leaves out each atom's field on itself, taking an atom to be all the points that lie nearest to it.", "In its projected form, r²SCAN sees the spin density only along the direction that is being tested, so a tilt of the spins away from that direction has no exchange field.", "The finest k-mesh has 1,600 points. The directions' energies are summed on it by tetrahedra, which have no smearing but converge more slowly with the k-mesh. The density, the spin and orbital moments and the elements' shares have a Gaussian smearing of 0.1 eV. The PAW data and the cutoff, of 561 eV, are the defaults of the DFT code."]}, "run_times": {"this_property": ["r²SCAN single point (16 atoms, 200 k-points, spin-polarised): 32 s on 8 vCPUs (Intel Xeon).", "NumPy and SciPy, dipolar sum over the spin density: 8 s on 8 vCPUs (Intel Xeon).", "r²SCAN single point with force-theorem magnetic anisotropy, continued from the converged state (16 atoms, 200 k-points, 1,600-point k-mesh for the non-self-consistent bands, spin-polarised): 3.5 min on 8 vCPUs (Intel Xeon).", "Together these used 34 vCPU-minutes."]}}